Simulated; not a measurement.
{"formula": "NiPS3", "space_group": "C2/m", "property": "cell", "units": {"volume": "Å³ per atom", "a": "Å", "b": "Å", "c": "Å", "β": "degrees"}, "notes": ["A calculated cell leaves out zero-point and thermal expansion, unless its method names them.", "The starting structure is a calculated one from the Materials Project, with 10 atoms in the primitive cell.", "The ground states with a U are in PBE+U (U = 6.2 eV on Ni).", "Each ground state has the lowest of a few collinear magnetic orders, which needn't be the real crystal's.", "A method without structure_from relaxed the crystal itself. Its time sums all of its runs on this crystal, with any search of magnetic orders. A method with structure_from starts from that ground state, whose runs its time leaves out, and so does one with relaxed_again_from, which then relaxes the crystal by its own method. Runs on elements and free atoms, which many crystals share, are mostly left out too. Machines differ, so like runs' times can differ severalfold. K-points are counted before symmetry."], "caution": "Some of these results are doubtful; see the notes after them.", "calculated": {"the local density approximation": [{"method": "LDA", "program": "our DFT code", "notes": ["The ground state's runs didn't search the filling of the open d or f shell, so a state of lower energy, perhaps with a gap, may have been missed."], "values": {"volume": 16.88, "a": 5.671, "b": 9.836, "c": 6.319, "β": 106.78}, "magnetic_order": "antiferromagnetic", "vCPU_hours": 1.6, "longest_run": "Our DFT code, LDA relaxation (20 atoms, 252 k-points, spin-polarised, 2 steps): 51 s on 16 vCPUs (AMD EPYC)"}], "GGAs": [{"method": "AM05", "program": "VASP 6.6.1", "caution": "Some of these results are doubtful; see the notes after them.", "values": {"volume": 27.69, "a": 5.734, "b": 9.925, "c": 9.993, "β": 103.18}, "magnetic_order": "antiferromagnetic"}, {"method": "BLYP", "program": "our DFT code", "caution": "Some of these results are doubtful; see the notes after them.", "values": {"volume": 38.57, "a": 5.979, "b": 10.351, "c": 12.656, "β": 100}, "magnetic_order": "antiferromagnetic", "vCPU_hours": 2.2, "longest_run": "Our DFT code, BLYP relaxation (10 atoms, 100 k-points, spin-polarised, 29 steps): 80 s on 16 vCPUs (Intel Xeon)"}, {"method": "PBE", "program": "VASP 6.6.1", "values": {"volume": 21.54, "a": 5.829, "b": 10.092, "c": 7.611, "β": 105.78}, "magnetic_order": "antiferromagnetic"}, {"method": "PBE", "program": "our DFT code", "values": {"volume": 21.65, "a": 5.83, "b": 10.093, "c": 7.64, "β": 105.58}, "magnetic_order": "antiferromagnetic", "vCPU_hours": 1.3, "longest_run": "Our DFT code, PBE relaxation (20 atoms, 54 k-points, spin-polarised, 11 steps): 37 s on 16 vCPUs (Intel Xeon)"}, {"method": "PBEsol", "program": "our DFT code", "values": {"volume": 18.13, "a": 5.728, "b": 9.919, "c": 6.649, "β": 106.29}, "magnetic_order": "antiferromagnetic", "vCPU_hours": 1.8, "longest_run": "Our DFT code, PBEsol relaxation (10 atoms, 192 k-points, spin-polarised, 13 steps): 39 s on 16 vCPUs (AMD EPYC)"}, {"method": "PBEsol", "program": "VASP 6.6.1", "values": {"volume": 18.17, "a": 5.73, "b": 9.926, "c": 6.657, "β": 106.3}, "magnetic_order": "antiferromagnetic"}, {"method": "revPBE", "program": "our DFT code", "caution": "Some of these results are doubtful; see the notes after them.", "values": {"volume": 26.96, "a": 5.884, "b": 10.193, "c": 9.521, "β": 109.23}, "magnetic_order": "antiferromagnetic", "vCPU_hours": 1.9, "longest_run": "Our DFT code, revPBE relaxation (20 atoms, 45 k-points, spin-polarised, 11 steps): 59 s on 16 vCPUs (Intel Xeon)"}, {"method": "RPBE", "program": "our DFT code", "caution": "Some of these results are doubtful; see the notes after them.", "values": {"volume": 24.8, "a": 5.906, "b": 10.224, "c": 8.639, "β": 108.05}, "magnetic_order": "antiferromagnetic", "vCPU_hours": 1.5, "longest_run": "Our DFT code, RPBE single point with band energies (20 atoms, 96 k-points, bands at 108 k-points, spin-polarised): 73 s on 16 vCPUs (Intel Xeon)"}], "GGAs with dispersion forces": [{"method": "BEEF-vdW", "program": "VASP 6.6.1", "values": {"volume": 20.2, "a": 5.877, "b": 10.173, "c": 7.033, "β": 106.1}, "magnetic_order": "antiferromagnetic"}, {"method": "optB86b-vdW", "program": "VASP 6.6.1", "values": {"volume": 18.15, "a": 5.788, "b": 10.029, "c": 6.53, "β": 106.78}, "magnetic_order": "antiferromagnetic"}, {"method": "optB88-vdW", "program": "VASP 6.6.1", "values": {"volume": 18.63, "a": 5.836, "b": 10.11, "c": 6.598, "β": 106.82}, "magnetic_order": "antiferromagnetic"}, {"method": "PBE+D3", "program": "our DFT code", "caution": "Some of these results are doubtful; see the notes after them.", "values": {"volume": 17.65, "a": 5.754, "b": 9.97, "c": 6.432, "β": 106.89}, "magnetic_order": "antiferromagnetic", "vCPU_hours": 1.4, "longest_run": "Our DFT code, PBE+D3 single point with band energies (20 atoms, 120 k-points, bands at 147 k-points, spin-polarised): 61 s on 16 vCPUs (Intel Xeon)", "notes_on_the_results": {"notes": ["D3's coefficients change steeply with this crystal's size, which may have given it a false cell, energy, modulus or magnetic order."]}}, {"method": "rev-vdW-DF2", "program": "VASP 6.6.1", "values": {"volume": 18.17, "a": 5.793, "b": 10.037, "c": 6.528, "β": 106.78}, "magnetic_order": "antiferromagnetic"}, {"method": "revPBE+D3", "program": "our DFT code", "caution": "Some of these results are doubtful; see the notes after them.", "values": {"volume": 16.94, "a": 5.722, "b": 9.92, "c": 6.249, "β": 107.2}, "magnetic_order": "antiferromagnetic", "vCPU_hours": 1.6, "longest_run": "Our DFT code, revPBE+D3 single point with band energies (20 atoms, 126 k-points, bands at 50 k-points, spin-polarised): 52 s on 16 vCPUs (AMD EPYC)", "notes_on_the_results": {"notes": ["D3's coefficients change steeply with this crystal's size, which may have given it a false cell, energy, modulus or magnetic order."]}}, {"method": "rVV10", "program": "VASP 6.6.1", "values": {"volume": 18.85, "a": 5.873, "b": 10.175, "c": 6.594, "β": 106.93}, "magnetic_order": "antiferromagnetic"}, {"method": "vdW-DF-cx", "program": "VASP 6.6.1", "values": {"volume": 17.76, "a": 5.755, "b": 9.972, "c": 6.464, "β": 106.74}, "magnetic_order": "antiferromagnetic"}, {"method": "vdW-DF2", "program": "VASP 6.6.1", "values": {"volume": 20.76, "a": 6.026, "b": 10.435, "c": 6.898, "β": 106.78}, "magnetic_order": "antiferromagnetic"}, {"method": "vdW-DF3-opt2", "program": "VASP 6.6.1", "values": {"volume": 17.95, "a": 5.781, "b": 10.017, "c": 6.477, "β": 106.8}, "magnetic_order": "antiferromagnetic"}], "meta-GGAs": [{"method": "LAK", "program": "VASP 6.6.1", "values": {"volume": 19.98, "a": 5.923, "b": 10.26, "c": 6.874, "β": 106.98}, "magnetic_order": "antiferromagnetic"}, {"method": "MS2", "program": "VASP 6.6.1", "values": {"volume": 19.79, "a": 5.82, "b": 10.081, "c": 7.023, "β": 106.11}, "magnetic_order": "antiferromagnetic"}, {"method": "revTPSS", "program": "VASP 6.6.1", "caution": "Some of these results are doubtful; see the notes after them.", "values": {"volume": 23.03, "a": 5.786, "b": 10.023, "c": 8.266, "β": 106.12}, "magnetic_order": "antiferromagnetic"}, {"method": "r²SCAN", "program": "our DFT code", "values": {"volume": 19.47, "a": 5.83, "b": 10.098, "c": 6.906, "β": 106.72}, "magnetic_order": "antiferromagnetic", "vCPU_hours": 0.95, "longest_run": "Our DFT code, r²SCAN single point (20 atoms, 18 k-points, spin-polarised, light settings): 37 s on 4 vCPUs (Intel Xeon)"}, {"method": "r²SCAN", "program": "VASP 6.6.1", "values": {"volume": 19.46, "a": 5.83, "b": 10.098, "c": 6.901, "β": 106.73}, "magnetic_order": "antiferromagnetic"}, {"method": "r²SCAN+D3", "program": "our DFT code", "values": {"volume": 18.37, "a": 5.798, "b": 10.039, "c": 6.598, "β": 106.94}, "magnetic_order": "antiferromagnetic", "vCPU_hours": 1.1, "longest_run": "Our DFT code, r²SCAN+D3 single point with band energies (20 atoms, 96 k-points, bands at 77 k-points, spin-polarised): 41 s on 16 vCPUs (Intel Xeon)"}, {"method": "r²SCAN+D4", "program": "our DFT code", "values": {"volume": 18.57, "a": 5.806, "b": 10.052, "c": 6.649, "β": 106.85}, "magnetic_order": "antiferromagnetic", "vCPU_hours": 1.1, "longest_run": "Our DFT code, r²SCAN+D4 single point with band energies (20 atoms, 96 k-points, bands at 77 k-points, spin-polarised): 30 s on 16 vCPUs (Intel Xeon)"}, {"method": "r²SCAN+rVV10", "program": "our DFT code", "values": {"volume": 18.51, "a": 5.806, "b": 10.053, "c": 6.628, "β": 106.88}, "magnetic_order": "antiferromagnetic", "vCPU_hours": 1.3, "longest_run": "Our DFT code, r²SCAN+rVV10 single point (10 atoms, 80 k-points, spin-polarised, light settings): 30 s on 4 vCPUs (Intel Xeon)"}, {"method": "r²SCAN-L", "program": "VASP 6.6.1", "values": {"volume": 20.34, "a": 5.857, "b": 10.145, "c": 7.137, "β": 106.44}, "magnetic_order": "antiferromagnetic"}], "functionals with a Hubbard U": [{"method": "PBE+U", "program": "our DFT code", "values": {"volume": 22.61, "a": 5.913, "b": 10.24, "c": 7.761, "β": 105.74}, "magnetic_order": "antiferromagnetic", "vCPU_hours": 1.0, "longest_run": "Our DFT code, PBE+U single point with band energies (20 atoms, 96 k-points, bands at 88 k-points, spin-polarised): 37 s on 16 vCPUs (Intel Xeon)"}], "hybrid functionals": [{"method": "B3LYP", "program": "our DFT code", "caution": "Some of these results are doubtful; see the notes after them.", "values": {"volume": 34.42, "a": 5.956, "b": 10.316, "c": 11.371, "β": 99.82}, "magnetic_order": "antiferromagnetic", "vCPU_hours": 8.8, "longest_run": "Our DFT code, B3LYP relaxation (20 atoms, 18 k-points, spin-polarised, 24 steps): 11 min on 16 vCPUs (Intel Xeon)"}, {"method": "HSE06", "program": "our DFT code", "values": {"volume": 21.42, "a": 5.85, "b": 10.132, "c": 7.516, "β": 105.92}, "magnetic_order": "antiferromagnetic", "vCPU_hours": 5.0, "longest_run": "Our DFT code, HSE06 single point (20 atoms, 18 k-points, spin-polarised): 3.9 min on 16 vCPUs (AMD EPYC)"}, {"method": "HSE06+D3", "program": "our DFT code", "caution": "Some of these results are doubtful; see the notes after them.", "values": {"volume": 17.83, "a": 5.77, "b": 9.994, "c": 6.476, "β": 107.26}, "magnetic_order": "antiferromagnetic", "vCPU_hours": 4.1, "longest_run": "Our DFT code, HSE06+D3 single point (20 atoms, 18 k-points, spin-polarised): 3.5 min on 16 vCPUs (AMD EPYC)", "notes_on_the_results": {"notes": ["D3's coefficients change steeply with this crystal's size, which may have given it a false cell, energy, modulus or magnetic order."]}}, {"method": "HSEsol", "program": "our DFT code", "values": {"volume": 19.03, "a": 5.777, "b": 10.006, "c": 6.871, "β": 106.66}, "magnetic_order": "antiferromagnetic", "vCPU_hours": 20, "longest_run": "Our DFT code, HSEsol relaxation (20 atoms, 18 k-points, spin-polarised, 6 steps): 38 min on 16 vCPUs (AMD EPYC)"}, {"method": "PBE0", "program": "our DFT code", "values": {"volume": 21.44, "a": 5.848, "b": 10.129, "c": 7.527, "β": 105.89}, "magnetic_order": "antiferromagnetic", "vCPU_hours": 6.0, "longest_run": "Our DFT code, PBE0 single point (20 atoms, 18 k-points, spin-polarised): 6.5 min on 16 vCPUs (Intel Xeon)"}, {"method": "r²SCAN0", "program": "our DFT code", "values": {"volume": 19.82, "a": 5.859, "b": 10.149, "c": 6.954, "β": 106.54}, "magnetic_order": "antiferromagnetic", "vCPU_hours": 5.1, "longest_run": "Our DFT code, r²SCAN0 single point (20 atoms, 18 k-points, spin-polarised): 5.7 min on 16 vCPUs (Intel Xeon)"}, {"method": "r²SCANh", "program": "our DFT code", "values": {"volume": 19.61, "a": 5.843, "b": 10.121, "c": 6.922, "β": 106.66}, "magnetic_order": "antiferromagnetic", "vCPU_hours": 4.9, "longest_run": "Our DFT code, r²SCANh single point (20 atoms, 18 k-points, spin-polarised): 5.1 min on 16 vCPUs (Intel Xeon)"}]}, "without_a_value": [{"methods": ["SCAN in VASP"], "why": "Our set-up doesn't run it."}, {"methods": ["r²SCAN in ABINIT"], "why": "It gave no result. It was stopped before it finished."}, {"methods": ["OFR2 in VASP"], "why": "It gave no result. The electrons settled in another state when the bands were calculated."}], "notes_on_the_results": {"notes_on_several_methods": [{"methods": ["AM05", "BLYP", "revPBE", "RPBE", "revTPSS", "B3LYP"], "note": "Its relaxation moved far from the starting structure, so its bonding may differ from the real crystal's."}, {"methods": ["AM05", "BLYP", "revPBE", "RPBE", "B3LYP"], "note": "Its layers, chains or molecules are all but unbound in this functional, so its volume probably depends on where the relaxation stopped."}]}}